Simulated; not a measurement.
{"formula": "Sr2CoMoO6", "space_group": "C2/m", "property": "Raman spectrum", "method": {"name": "harmonic modes at Γ, from force constants by displacements in r²SCAN+U", "program": "The DFT code, with our own scripts for the modes and their symmetries", "known_error": "In our tests on 11 magnets with a gap, ten of them with a U, half of 62 measured Raman lines were met within 1.2%, and nine in ten within 3.8%."}, "notes": ["Only a few kinds of bond are examined in naming a mode's motion, so it may also stretch others.", "Scattering by magnons is left out.", "Wavevectors q are in the reciprocal axes of the conventional cell.", "The remaining notes are on the crystal's structure and ground state.", "In our tests on oxides, the gap in r²SCAN with a U missed measured ones by 0.5 eV on average, and was about as often too wide as too narrow.", "r²SCAN+U can choose the wrong magnetic order, or give one to a crystal that really has none.", "With a U, an order of the d orbitals can distort a crystal far more than it really does."], "caution": "Some of these results are doubtful; see the notes after them.", "values": {"lines_allowed_by_symmetry": 12, "strongest_line_cm-1": null, "strongest_line_percent_of_area": null, "strongest_line_efficiency_1e-9_per_cm_per_sr": null, "total_efficiency_1e-9_per_cm_per_sr": null, "lines": [{"frequency_cm-1": 43, "symmetry": "Bg", "kinetic_energy_and_motion": "O 95%"}, {"frequency_cm-1": 62, "symmetry": "Bg", "kinetic_energy_and_motion": "O 99%"}, {"frequency_cm-1": 131, "symmetry": "Bg", "kinetic_energy_and_motion": "Sr 94%"}, {"frequency_cm-1": 135, "symmetry": "Ag", "kinetic_energy_and_motion": "Sr 100%"}, {"frequency_cm-1": 140, "symmetry": "Ag", "kinetic_energy_and_motion": "Sr 83%, O 17%"}, {"frequency_cm-1": 184, "symmetry": "Ag", "kinetic_energy_and_motion": "O 83%, Sr 17%"}, {"frequency_cm-1": 425, "symmetry": "Bg", "kinetic_energy_and_motion": "O 100%"}, {"frequency_cm-1": 440, "symmetry": "Ag", "kinetic_energy_and_motion": "O 100%"}, {"frequency_cm-1": 449, "symmetry": "Ag", "kinetic_energy_and_motion": "O 100%"}, {"frequency_cm-1": 543, "symmetry": "Bg", "kinetic_energy_and_motion": "O 100%; stretches Mo–O"}, {"frequency_cm-1": 549, "symmetry": "Ag", "kinetic_energy_and_motion": "O 100%; stretches Mo–O"}, {"frequency_cm-1": 804, "symmetry": "Ag", "kinetic_energy_and_motion": "O 100%; stretches Mo–O"}], "optical_modes_by_where_symmetry_allows_them": {"Raman": "7Ag + 5Bg", "infrared": "6Au + 9Bu"}}, "structure": {"cell": {"a": 9.689, "b": 5.58, "c": 5.632, "beta": 125.52}, "sites": [["Sr", "4i", 0.2512, 0, 0.7553], ["Co", "2a", 0, 0, 0], ["Mo", "2d", 0, 0.5, 0.5], ["O", "4i", 0.2602, 0, 0.3149], ["O", "8j", 0.0289, 0.2593, 0.7677]], "relaxed_in": "r²SCAN+U (U = 2.3 eV on Co and 2.7 eV on Mo)", "starting_structure": "a calculated one from the Materials Project"}, "ground_state": {"method": "r²SCAN+U", "program": "dft", "energy_above_hull_meV_per_atom": 0, "magnetic_order": "antiferromagnetic"}, "notes_on_the_results": {"notes": ["The lines' areas aren't calculated. The DFT code gives a magnet's only in a GGA, and in PBEsol without a U this one has no gap, or almost none.", "Its harmonic spectrum, by frozen waves, has a mode of 48i cm⁻¹ at the zone-boundary point q = (1, 0, 0), so the crystal may distort at 0 K, and all of this is for the undistorted structure.", "The remaining notes are on the crystal's structure and ground state.", "The crystal's relaxation began in space group Fm-3m with 10 atoms in the primitive cell, and didn't keep that symmetry."]}, "run_times": {"this_property": ["r²SCAN+U finite-difference Γ-point phonons with their ground state (20 atoms, 64 k-points, spin-polarised): 22 min on 16 vCPUs (AMD EPYC).", "PBEsol single point (20 atoms, 32 k-points, spin-polarised): 18 s on 4 vCPUs (Intel Xeon).", "Together these used 5.8 vCPU-hours."]}}